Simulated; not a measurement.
{"formula": "Li3YBr6", "space_group": "C2/c", "property": "relaxed structure and formation energy", "method": {"name": "r²SCAN+rVV10", "program": "dft"}, "notes": ["A learned potential took the relaxation's first steps, and DFT finished it. No distortion of lower symmetry was looked for, except any that an order of spins or orbitals brings, so the crystal may be unstable against one.", "The hull is built from a list of measured and predicted phases of these elements, in the same method. Most of those were relaxed by a learned potential and then loosely by DFT, which in a few left the potential's cell as it was.", "In our tests the cohesive energies of 22 transition metals missed by 0.4 eV per atom on average, and a compound carries its elements' errors in proportion.", "A label such as Li1 counts that element's sites, in the structure's order.", "The formation energy is relative to bcc Li, hcp Y (ferromagnetic in r²SCAN+rVV10, unlike the real metal; the moments lower that metal by about 40 meV per Y atom) and solid Br₂.", "The relaxed crystal is itself among the listed phases, one from the Materials Project.", "The gap of a halide in r²SCAN+rVV10 is typically 25 to 35% too narrow, by our tests."], "structure": {"cell": {"a": 6.801, "b": 11.792, "c": 12.915, "beta": 99.99}, "sites": [["Li", "4e", 0, 0.5843, 0.25], ["Li", "8f", 0.2428, 0.4194, 0.5], ["Y", "4c", 0.25, 0.25, 0], ["Br", "8f", 0.1214, 0.4192, 0.1238], ["Br", "8f", 0.1285, 0.2558, 0.6233], ["Br", "8f", 0.1304, 0.0783, 0.1233]], "relaxed_in": "r²SCAN+rVV10", "before_relaxation": {"source": "a calculated one from the Materials Project", "space_group": "C2/c", "cell": {"a": 6.989, "b": 11.986, "c": 13.401, "beta": 99.67}, "sites": [["Li", "4e", 0, 0.5924, 0.25], ["Li", "8f", 0.2404, 0.4198, 0.4995], ["Y", "4c", 0.25, 0.25, 0], ["Br", "8f", 0.1203, 0.4198, 0.1188], ["Br", "8f", 0.1219, 0.256, 0.6191], ["Br", "8f", 0.1354, 0.0799, 0.121]]}}, "values": {"formation_energy_eV_per_atom": -1.889, "energy_above_hull_meV_per_atom": 5, "cohesive_energy_eV_per_atom": 3.7, "band_gap_eV": 4.55, "gap_is_direct": false, "least_direct_gap_eV": 4.63, "density_g_per_cm3": 3.84, "volume_Å3_per_atom": 25.5, "magnetic_order": "none", "dimensions_of_bonding": 3, "is_polar": false, "nearest_neighbours_Å": {"Li–Br": 2.7, "Y–Br": 2.78}, "neighbours": {"Li1": "6 Br (2 at 2.74, 2 at 2.75 and 2 at 2.76 Å) [LiBr₆ octahedron]", "Li2": "6 Br at 2.70 to 2.84 Å [LiBr₆ octahedron]", "Y": "6 Br (4 at 2.78 and 2 at 2.79 Å) [YBr₆ octahedron]", "Br1": "3 Li (2 at 2.71 and 1 at 2.76 Å) and 1 Y at 2.79 Å", "Br2": "3 Li (1 at 2.70, 1 at 2.74 and 1 at 2.84 Å) and 1 Y at 2.78 Å", "Br3": "3 Li (1 at 2.70, 1 at 2.75 and 1 at 2.83 Å) and 1 Y at 2.78 Å"}, "shortest_distances_of_other_pairs_Å": {"Li–Li": 3.81, "Li–Y": 3.9}, "lowest_mixture_of_other_formulas": [{"formula": "LiBr", "space_group": "Fm-3m", "share_of_atoms": 0.6, "formation_energy_eV_per_atom": -1.736, "structure_is_from": "the Materials Project"}, {"formula": "YBr3", "space_group": "C2/m", "share_of_atoms": 0.4, "formation_energy_eV_per_atom": -2.13, "structure_is_from": "the Materials Project"}], "energy_above_that_mixture_meV_per_atom": 5}, "notes_on_the_results": {"notes": ["Through its 6 Br, Li1 shares edges with 4 Li and 2 Y, and corners with 4 Li (Li–Br–Li 177°) and 2 Y. Through its 6 Br, Li2 shares edges with 5 Li and 3 Y, and corners with 2 Li (Li–Br–Li 177°). Through its 6 Br, Y shares edges with 8 Li, and corners with 2 Li.", "Another structure of this formula, one built by analogy with a form of Li₃ErBr₆, in space group C2, lies 1 meV per atom below the crystal, which counts as a tie, and has nearly the same volume.", "No moments survive from a start with parallel spins.", "The band gap is indirect, from Γ to the zone-boundary point k = (0.5, 0.5, −0.5). The least direct gap lies at the zone-boundary point k = (0, 1, 0). Here k is in the reciprocal axes of the conventional cell."], "on_the_method": {"known_error": "On compounds with a large volume per atom in our tests, it missed measured formation enthalpies by 0.06 eV per atom and volumes by 1.7% on average. Its competing phases and elements may have used any of our builds. Put on one zero, their energies agreed within 0.13 meV per atom in nine of ten, but about one magnetic run in fifty ended in another state."}}, "run_times": {"relaxation_and_ground_state": ["r²SCAN+rVV10 single point, 2 runs (20 atoms): 11 s (24 k-points, spin-polarised) and 21 s (105 k-points) on 16 vCPUs (Intel Xeon).", "r²SCAN+rVV10 relaxation (20 atoms, 24 k-points, 5 steps): 18 s on 16 vCPUs (Intel Xeon).", "r²SCAN+rVV10 single point with band energies, 2 runs (20 atoms, 24 k-points): 9 s (bands at 18 k-points) and 10 s (bands at 56 k-points) on 16 vCPUs (Intel Xeon).", "Together these used 18 vCPU-minutes."]}}